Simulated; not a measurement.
{"series": "The ions of Hf(NMe2)ₙ(OEt), in the gas", "what_changes": "the number of NMe2 ligands, n", "about": "These values are gathered from the members' own records, and the series may have further members that aren't given here. A pair of members is compared in the methods that have both. The methods disagree on it if two put it in opposite orders, each by more than any stated margin, and it's otherwise too close to tell if one is within that margin. Signs are counted likewise. A percentage is null where the mean size is within the margin. Agreement between methods doesn't show that they're right.", "quantities": [{"quantity": "the vertical ionisation energy, in eV", "methods_and_checks": ["Single points in PySCF, in a triple-zeta basis with diffuse functions (quadruple zeta for CCSD(T)), on ωB97X-D3(BJ) structures, with a shared spin–orbit shift and, unless the value is vertical, zero-point energy. A member may never have been made. The check that follows covers only the members that are marked as within it. On 24 measured vertical ionisation energies of transition metals' compounds (d⁰ and d¹⁰ halides and oxides, metallocenes and two carbonyls), ωB97M-V is off by a mean of 0.22 eV (2.3%), which passes the limit of 5% that was set beforehand, as do its trends."], "members": [{"member": "Hf(OEt)", "note": "In ωB97M-V, Hf(OEt)⁺ at the neutral's structure is a mixture of spins (⟨S²⟩ is 0.17, against 0.00 for a pure singlet), and no energy is corrected for that.", "ωB97M-V": 6.2, "PBE0-D3(BJ)": 6.2, "r²SCAN-D4": 6.15, "B2GP-PLYP-D3(BJ)": 6.17, "CCSD(T)": 6.22}, {"member": "Hf(NMe2)(OEt)", "ωB97M-V": 6.29, "PBE0-D3(BJ)": 6.02, "r²SCAN-D4": 5.85, "B2GP-PLYP-D3(BJ)": 6.11, "CCSD(T)": 6.32}, {"member": "Hf(NMe2)2(OEt)", "ωB97M-V": 5.66, "PBE0-D3(BJ)": 5.68, "r²SCAN-D4": 5.75, "B2GP-PLYP-D3(BJ)": 5.59}, {"member": "Hf(NMe2)3(OEt)", "ωB97M-V": 7.71, "PBE0-D3(BJ)": 7.3, "r²SCAN-D4": 6.98, "B2GP-PLYP-D3(BJ)": 7.67}], "agreement": {"margin": 0.05, "all methods": {"on_each_member's_sign": {"agree": 4, "disagree": 0}, "on_each_pair's_order": {"agree": 5, "disagree": 1}}, "PBE0-D3(BJ) against ωB97M-V": {"on_each_member's_sign": {"agree": 4, "disagree": 0}, "on_each_pair's_order": {"agree": 5, "disagree": 1}, "mean_difference": -0.165, "mean_absolute_difference_as_percent_of_the_mean_size": 2.7, "mean_absolute_difference_in_changes_between_members_as_percent_of_their_mean_size": 25.0}, "r²SCAN-D4 against ωB97M-V": {"on_each_member's_sign": {"agree": 4, "disagree": 0}, "on_each_pair's_order": {"agree": 5, "disagree": 1}, "mean_difference": -0.282, "mean_absolute_difference_as_percent_of_the_mean_size": 5.1, "mean_absolute_difference_in_changes_between_members_as_percent_of_their_mean_size": 45.7}, "B2GP-PLYP-D3(BJ) against ωB97M-V": {"on_each_member's_sign": {"agree": 4, "disagree": 0}, "on_each_pair's_order": {"agree": 5, "disagree": 1}, "mean_difference": -0.08, "mean_absolute_difference_as_percent_of_the_mean_size": 1.2, "mean_absolute_difference_in_changes_between_members_as_percent_of_their_mean_size": 7.7}, "CCSD(T) against ωB97M-V": {"on_each_member's_sign": {"agree": 2, "disagree": 0}, "on_each_pair's_order": {"agree": 1, "disagree": 0}, "mean_difference": 0.025, "mean_absolute_difference_as_percent_of_the_mean_size": 0.4, "mean_absolute_difference_in_changes_between_members_as_percent_of_their_mean_size": 11.1}}}, {"quantity": "the adiabatic ionisation energy, in eV", "methods_and_checks": ["Single points in PySCF, in a triple-zeta basis with diffuse functions (quadruple zeta for CCSD(T)), on ωB97X-D3(BJ) structures, with a shared spin–orbit shift and, unless the value is vertical, zero-point energy. A member may never have been made. Each ion has the lowest form that any start reached. Other isomers weren't searched for, and may lie lower. The check that follows covers only the members that are marked as within it. On 23 measured adiabatic ionisation energies of transition metals' compounds (small oxides, carbonyls, Cp compounds and three monofluorides), ωB97M-V is off by a mean of 0.22 eV (2.9%), which passes the limit of 5% that was set beforehand, as do its trends."], "members": [{"member": "Hf(OEt)", "note": "In the reference determinant of CCSD(T), Hf(OEt)⁺ is a mixture of spins (⟨S²⟩ is 0.42, against 0.00 for a pure singlet), which makes CCSD(T) less sure.", "ωB97M-V": 6.02, "PBE0-D3(BJ)": 6.04, "r²SCAN-D4": 6.01, "B2GP-PLYP-D3(BJ)": 5.93, "CCSD(T)": 6.05}, {"member": "Hf(NMe2)(OEt)", "ωB97M-V": 5.97, "PBE0-D3(BJ)": 5.69, "r²SCAN-D4": 5.46, "B2GP-PLYP-D3(BJ)": 5.8, "CCSD(T)": 6.02}, {"member": "Hf(NMe2)2(OEt)", "ωB97M-V": 5.4, "PBE0-D3(BJ)": 5.42, "r²SCAN-D4": 5.43, "B2GP-PLYP-D3(BJ)": 5.34}, {"member": "Hf(NMe2)3(OEt)", "ωB97M-V": 6.99, "PBE0-D3(BJ)": 6.78, "r²SCAN-D4": 6.62, "B2GP-PLYP-D3(BJ)": 6.93}], "agreement": {"margin": 0.05, "all methods": {"on_each_member's_sign": {"agree": 4, "disagree": 0}, "on_each_pair's_order": {"agree": 4, "disagree": 0, "too_close_to_tell": 2}}, "PBE0-D3(BJ) against ωB97M-V": {"on_each_member's_sign": {"agree": 4, "disagree": 0}, "on_each_pair's_order": {"agree": 5, "disagree": 0, "too_close_to_tell": 1}, "mean_difference": -0.112, "mean_absolute_difference_as_percent_of_the_mean_size": 2.2, "mean_absolute_difference_in_changes_between_members_as_percent_of_their_mean_size": 23.4}, "r²SCAN-D4 against ωB97M-V": {"on_each_member's_sign": {"agree": 4, "disagree": 0}, "on_each_pair's_order": {"agree": 4, "disagree": 0, "too_close_to_tell": 2}, "mean_difference": -0.215, "mean_absolute_difference_as_percent_of_the_mean_size": 3.8, "mean_absolute_difference_in_changes_between_members_as_percent_of_their_mean_size": 41.1}, "B2GP-PLYP-D3(BJ) against ωB97M-V": {"on_each_member's_sign": {"agree": 4, "disagree": 0}, "on_each_pair's_order": {"agree": 5, "disagree": 0, "too_close_to_tell": 1}, "mean_difference": -0.095, "mean_absolute_difference_as_percent_of_the_mean_size": 1.6, "mean_absolute_difference_in_changes_between_members_as_percent_of_their_mean_size": 7.5}, "CCSD(T) against ωB97M-V": {"on_each_member's_sign": {"agree": 2, "disagree": 0}, "on_each_pair's_order": {"agree": 0, "disagree": 0, "too_close_to_tell": 1}, "mean_difference": 0.04, "mean_absolute_difference_as_percent_of_the_mean_size": 0.7, "mean_absolute_difference_in_changes_between_members_as_percent_of_their_mean_size": null}}}, {"quantity": "the adiabatic electron affinity, in eV", "methods_and_checks": ["Single points in PySCF, in a triple-zeta basis with diffuse functions (quadruple zeta for CCSD(T)), on ωB97X-D3(BJ) structures, with a shared spin–orbit shift and, unless the value is vertical, zero-point energy. A member may never have been made. Each ion has the lowest form that any start reached. Other isomers weren't searched for, and may lie lower. The check that follows covers only the members that are marked as within it. On 36 measured adiabatic electron affinities of transition metals' compounds (mostly oxides and carbonyls, with only two halides), ωB97M-V is off by a mean of 0.20 eV (9.8%), which passes the limit of 12% that was set beforehand, as do its trends."], "members": [{"member": "Hf(OEt)", "note": "The lowest form found of Hf(OEt)⁻ doesn't hold its electron in ωB97M-V."}, {"member": "Hf(NMe2)(OEt)", "note": "Hf(NMe2)(OEt)⁻ holds its electron so weakly that more diffuse functions might bind it markedly more.", "ωB97M-V": 0.01, "PBE0-D3(BJ)": 0.17, "r²SCAN-D4": 0.37, "B2GP-PLYP-D3(BJ)": 0.01, "CCSD(T)": 0.03}, {"member": "Hf(NMe2)2(OEt)", "ωB97M-V": 0.2, "PBE0-D3(BJ)": 0.12, "r²SCAN-D4": 0.09, "B2GP-PLYP-D3(BJ)": 0.24}, {"member": "Hf(NMe2)3(OEt)", "note": "The lowest form found of Hf(NMe2)3(OEt)⁻ doesn't hold its electron in ωB97M-V."}], "agreement": {"margin": 0.05, "all methods": {"on_each_member's_sign": {"agree": 1, "disagree": 0, "too_close_to_tell": 1}, "on_each_pair's_order": {"agree": 0, "disagree": 1}}, "PBE0-D3(BJ) against ωB97M-V": {"on_each_member's_sign": {"agree": 1, "disagree": 0, "too_close_to_tell": 1}, "on_each_pair's_order": {"agree": 0, "disagree": 0, "too_close_to_tell": 1}, "mean_difference": 0.04, "mean_absolute_difference_as_percent_of_the_mean_size": 114.3, "mean_absolute_difference_in_changes_between_members_as_percent_of_their_mean_size": 126.3}, "r²SCAN-D4 against ωB97M-V": {"on_each_member's_sign": {"agree": 1, "disagree": 0, "too_close_to_tell": 1}, "on_each_pair's_order": {"agree": 0, "disagree": 1}, "mean_difference": 0.125, "mean_absolute_difference_as_percent_of_the_mean_size": 223.8, "mean_absolute_difference_in_changes_between_members_as_percent_of_their_mean_size": 247.4}, "B2GP-PLYP-D3(BJ) against ωB97M-V": {"on_each_member's_sign": {"agree": 1, "disagree": 0, "too_close_to_tell": 1}, "on_each_pair's_order": {"agree": 1, "disagree": 0}, "mean_difference": 0.02, "mean_absolute_difference_as_percent_of_the_mean_size": 19.0, "mean_absolute_difference_in_changes_between_members_as_percent_of_their_mean_size": 21.1}}}, {"quantity": "the peak of the total cross section for ionisation by electrons, in Å²", "methods_and_checks": ["The binary-encounter-Bethe (BEB) model, on PySCF's Hartree–Fock orbitals with its threshold moved to DFT's ionisation energy, or on G₀W₀'s levels from ωB97X-D3(BJ). Both have core potentials beyond Ne. On 1 measured peak cross section of a transition metal's compound, BEB on Hartree–Fock's levels is off by 0.30 Å² (2.0%), but that is too few to judge."], "members": [{"member": "Hf(OEt)", "BEB on Hartree–Fock's levels": 13.3, "BEB on G₀W₀'s levels": 14.5}, {"member": "Hf(NMe2)(OEt)", "BEB on Hartree–Fock's levels": 19.8, "BEB on G₀W₀'s levels": 22.5}, {"member": "Hf(NMe2)2(OEt)", "BEB on Hartree–Fock's levels": 27.1, "BEB on G₀W₀'s levels": 31.1}, {"member": "Hf(NMe2)3(OEt)", "BEB on Hartree–Fock's levels": 34.1, "BEB on G₀W₀'s levels": 39.4}], "agreement": {"BEB on G₀W₀'s levels against BEB on Hartree–Fock's levels": {"on_each_member's_sign": {"agree": 4, "disagree": 0}, "on_each_pair's_order": {"agree": 6, "disagree": 0}, "mean_difference": 3.3, "mean_absolute_difference_as_percent_of_the_mean_size": 14.0, "mean_absolute_difference_in_changes_between_members_as_percent_of_their_mean_size": 19.5}}}, {"quantity": "the mean static electronic polarisability, in Å³", "methods_and_checks": ["ωB97M-V without its VV10 term, in PySCF, with all electrons in x2c-TZVPPall and diffuse functions. The polarisability is the electronic part alone, from the dipole in small static fields. The check that follows covers only the members that are marked as within it. On 16 measured polarisabilities (of hydrides, halides, three metallocenes and OsO4), ωB97M-V is off by a mean of 0.31 Å³ (3.6%), which passes the limit of 6% that was set beforehand, as do its trends."], "members": [{"member": "Hf(OEt)", "ωB97M-V": 18.1}, {"member": "Hf(NMe2)(OEt)", "ωB97M-V": 21.2}, {"member": "Hf(NMe2)2(OEt)", "ωB97M-V": 23.3}, {"member": "Hf(NMe2)3(OEt)", "ωB97M-V": 26.4}]}]}